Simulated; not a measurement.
{"formula": "BaFe2(SeO3)4", "space_group": "P2/c", "property": "electronic permittivity and Born charges", "method": {"name": "HSE06 perturbation theory, with the ions held, on the structure from r²SCAN+U (U = 2.5 eV on Fe), in its magnetic order", "program": "dft", "known_error": "In our tests of HSE06 on 15 magnetic insulators, beside four in which it gave no value or didn't finish, the electronic permittivity was typically 6% from the measured one, and no crystal's mean error was much over 10%, except in two compounds of Eu, whose values were 20 and 51% too high."}, "notes": ["The indices and the reflectance, at normal incidence, hold well below the gap and above the vibrations, and the polarisability is by Clausius and Mossotti's relation. A single permittivity is a mean over directions, and the single index and the reflectance follow from the mean electronic permittivity. The principal indices are listed lowest first, and the birefringence is their spread.", "Tensors have x along a and y in the plane of a and b, and a Born tensor is that of the atom at its site's listed position, with a row for each direction of the field. An element's sites are numbered in the structure's order.", "The structure's stability wasn't tested in HSE06.", "The remaining notes are on the crystal's structure and ground state.", "In our tests on oxides, the gap in r²SCAN with a U missed measured ones by 0.5 eV on average, and was about as often too wide as too narrow.", "r²SCAN+U can choose the wrong magnetic order, or give one to a crystal that really has none."], "structure": {"cell": {"a": 10.147, "b": 5.262, "c": 13.892, "beta": 130.37}, "sites": [["Ba", "2e", 0, 0.4333, 0.25], ["Fe", "2a", 0, 0, 0], ["Fe", "2b", 0.5, 0.5, 0], ["Se", "4g", 0.2529, 0.4946, 0.095], ["Se", "4g", 0.342, 0.0075, 0.8179], ["O", "4g", 0.0907, 0.3124, 0.9689], ["O", "4g", 0.1382, 0.0784, 0.1852], ["O", "4g", 0.1857, 0.2112, 0.5281], ["O", "4g", 0.2962, 0.2881, 0.852], ["O", "4g", 0.3501, 0.1938, 0.4178], ["O", "4g", 0.4214, 0.4481, 0.099]], "relaxed_in": "r²SCAN+U (U = 2.5 eV on Fe)", "starting_structure": "a measured one from the Crystallography Open Database"}, "values": {"electronic_permittivity": 3.62, "refractive_index": 1.9, "principal_refractive_indices": [1.828, 1.907, 1.969], "birefringence": 0.141, "reflectance_below_the_gap": 0.097, "electronic_polarisability_Å3_per_formula_unit": 31.4, "electronic_permittivity_tensor": [[3.45, 0, 0.14], [0, 3.88, 0], [0.14, 0, 3.52]], "born_charges_e": [{"site": "Ba", "mean": 2.73, "tensor": [[3.07, 0, 0.05], [0, 2.49, 0], [-0.01, 0, 2.63]]}, {"site": "Fe1", "mean": 4.32, "tensor": [[3.79, 0.23, 0.25], [-0.68, 4.87, -0.42], [0.11, 0.52, 4.29]]}, {"site": "Fe2", "mean": 4.26, "tensor": [[4.31, 0.31, -1.16], [-0.18, 4.62, 0.57], [0.73, -0.56, 3.86]]}, {"site": "Se1", "mean": 2.96, "tensor": [[3.59, -0.49, 1.15], [0.16, 3.26, 0.37], [0.32, -0.05, 2.03]]}, {"site": "Se2", "mean": 2.96, "tensor": [[1.46, -0.08, 0.3], [-0.02, 3.75, -0.25], [0.19, 0.37, 3.66]]}, {"site": "O1", "mean": -1.86, "tensor": [[-1.59, -0.9, -0.66], [-0.85, -2.34, -0.77], [-0.07, -0.23, -1.64]]}, {"site": "O2", "mean": -1.96, "tensor": [[-1.2, 0.14, -0.25], [0.35, -1.36, 0.06], [-0.74, 0.26, -3.33]]}, {"site": "O3", "mean": -1.89, "tensor": [[-1.64, -1.12, -0.47], [-0.8, -2.81, -0.8], [-0.14, -0.26, -1.23]]}, {"site": "O4", "mean": -1.92, "tensor": [[-1.24, 0.14, -0.16], [0.86, -2.87, -0.8], [-0.07, -0.72, -1.66]]}, {"site": "O5", "mean": -1.89, "tensor": [[-1.09, -0.04, -0.17], [0.45, -2.57, -1.04], [0.16, -1.07, -2.02]]}, {"site": "O6", "mean": -2.03, "tensor": [[-3.86, 0.13, 0.7], [0.23, -1.05, -0.03], [-0.06, 0.15, -1.19]]}]}, "ground_state": {"method": "r²SCAN+U", "program": "dft", "energy_above_hull_meV_per_atom": 0, "magnetic_order": "antiferromagnetic"}, "run_times": {"this_property": ["HSE06 single point (76 atoms, 4 k-points, spin-polarised): 2.1 min on 16 vCPUs (AMD EPYC).", "HSE06 DFPT permittivity and Born charges with their ground state (76 atoms, 4 k-points, spin-polarised): 5.6 h on 32 vCPUs (AMD EPYC).", "Together these used 178 vCPU-hours."]}}